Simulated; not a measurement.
{"formula": "ScSbSe3", "space_group": "R3m", "property": "point defect", "of": {"defect": "N on Se's site", "site": ["Se", "3a", 0, 0, 0.38]}, "method": {"name": "r²SCAN+rVV10 supercell at one k-point, searched from several starting structures in PBEsol, corrected for its size, and set against HSE06's band edges", "program": "VASP 6.6.1, with our DFT code for the band edges and the permittivity, and pydefect 0.10.1 for the correction", "known_error": "Twenty-four acceptors' levels were 0.26 eV from measured ones on average, and mostly too deep; formation energies were 0.5 eV off for Schottky and Frenkel pairs, nearly all in halides, and a like calculation of neutral oxygen vacancies was 0.8 eV off."}, "notes": ["N₂ is taken as no richer than at 1000 K and 1 bar, and all else is at 0 K.", "Only the nearest neighbours are listed, so longer bonds may be left out.", "The remaining notes are on the crystal's structure and ground state.", "Without spin–orbit coupling, a narrow gap in r²SCAN+rVV10 of a compound of Sb, Te, Hg or Tl can be too wide as well as too narrow.", "With spin–orbit coupling a gap in r²SCAN+rVV10 is usually too narrow, so it needn't be nearer the real one than the gap without."], "caution": "Some of these results are doubtful; see the notes after them.", "structure": {"cell": {"a": 3.935, "c": 28.501}, "sites": [["Sc", "3a", 0, 0, 0], ["Sb", "3a", 0, 0, 0.2031], ["Se", "3a", 0, 0, 0.38], ["Se", "3a", 0, 0, 0.6077], ["Se", "3a", 0, 0, 0.8157]], "relaxed_in": "r²SCAN+rVV10", "starting_structure": "a calculated one, made by putting other elements into a structure from the Materials Project or the Crystallography Open Database and relaxing it with the learned potential PET-OMat"}, "values": {"host_band_gap_eV": 1.24, "stable_charges": [0, -1], "transition_levels": [{"charges": "0/-1", "above_valence_band_eV": 0.01, "below_conduction_band_eV": 1.23, "kind": "shallow acceptor"}], "formation_energy_with_fermi_level_at_valence_band_top_eV": {"0": 2.13, "-1": 2.14}, "formation_energy_with_fermi_level_in_mid_gap_eV": 1.52, "growth_for_these_energies": {"favours_the_defect": "most", "chemical_potentials_from_elements_at_0_K_eV": {"N": -1.03, "Se": -0.48}, "in_equilibrium_with": ["the phases into which the crystal would decompose, in its place", "N₂ gas at 1000 K and 1 bar", "elemental Sb", "solid Sb₂Se₃ from the Materials Project"]}}, "ground_state": {"method": "r²SCAN+rVV10", "program": "our DFT code", "energy_above_hull_meV_per_atom": 41, "magnetic_order": "none"}, "notes_on_the_results": {"notes": ["Charges from +1 to −1 were calculated, in a supercell of 50 atoms whose images lie 10.4 Å apart. There, at one mean-value k-point, away from Γ, VASP relaxed twelve defect structures with PBEsol, and then, with r²SCAN+rVV10, the best at each charge that the defect held. A relaxation stops, often at its first step in the second functional, once it is predicted to gain under 4 meV more in the first or 8 meV in the second, and that gain is counted. One that runs out of steps may have up to 50 meV left. The size correction (after Kumagai and Oba) uses a static permittivity of 12 to 53 by axis. Of three sites it is on the one that is lowest at a charge of −1, by 0.48 and 0.87 eV in PBEsol. Its other charges were started only there, and on another site its levels may differ.", "Aligned by the mean electrostatic potential, HSE06's valence-band top lies 0.09 eV below r²SCAN+rVV10's, and its conduction-band bottom 0.05 eV above r²SCAN+rVV10's, whose gap is 1.10 eV with the supercell's settings. These values leave out spin–orbit coupling, which narrows the ground state's gap by 0.26 eV. Unless it is said below, a deep level stays put while those edges move, so its depth changes by that edge's shift.", "The level (0/−1) is shallow: no deeper state of its hole was found by a search that began in PBEsol, and a hydrogen-like model with a calculated band mass of 0.77 free-electron masses binds it by roughly 0.01 eV.", "At a charge of −1, it has 3 Sc at 2.01 Å, where Se had 3 Sc at 2.63 Å, and lies 0.8 Å off the site.", "These energies put the crystal 41 meV per atom above its competing phases of other formulas, so it is taken as level with them, which narrows the chemical potentials' range or fixes them.", "With the Fermi level at the valence-band top, the formation energy is 4.19 eV at a charge of +1. By these runs that charge is never stable, and in a larger cell the defect may not keep it.", "The remaining notes are on the crystal's structure and ground state.", "Another structure of this formula, one from Alexandria in space group P2_1/m, lies 14 meV per atom below the crystal."]}, "run_times": {"this_property": ["Our DFT code, r²SCAN single point, 2 runs (5 atoms): 6 s (100 k-points) and 7 s (392 k-points) on 4 vCPUs (AMD EPYC).", "Our DFT code, r²SCAN single point with band energies, 4 runs (5 atoms, 100 k-points): from 7 s (bands at 60 k-points) to 9 s (bands at 19 k-points) on 4 vCPUs (AMD EPYC), summing to 31 s.", "Our DFT code, HSE06 single point with band energies (5 atoms, 121 k-points, bands at 3 k-points): 56 s on 16 vCPUs (AMD EPYC).", "Our DFT code, r²SCAN single point with band energies (5 atoms, 169 k-points, bands at 4 k-points): 7 s on 4 vCPUs (AMD EPYC).", "Our DFT code, r²SCAN DFPT Γ-point phonons, permittivity and Born charges with their ground state (5 atoms, 242 k-points, further k-points of its own for the field's response): 38 s on 16 vCPUs (AMD EPYC).", "pydefect, finite-size charge corrections, 11 runs: 2 to 3 s each on 4 vCPUs (Intel Xeon), summing to 23 s.", "Its runs, timed or not, include those on the perfect crystal, and any on an element, but not those behind its hull of competing phases."]}}